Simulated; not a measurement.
{"formula": "Li2SrVCl6", "space_group": "R3", "property": "effective masses", "method": {"name": "r²SCAN+U without spin–orbit coupling or phonons, as the bare bands' conductivity masses, averaged over each edge's carriers at 300 K", "program": "The DFT code and BoltzTraP2 26.3.1"}, "notes": ["A carrier's mass is the harmonic mean over directions.", "The distance to the next band is the least at one k-point, among the states within 0.1 eV of the edge.", "A density-of-states mass is that of one band with both spins which would hold as many carriers.", "The moments are held in their order, which a real crystal may have lost at 300 K. Another order, even of nearly the same energy, can halve or double a heavy mass.", "These masses can depend strongly on the U, and with the same U two codes differed by a quarter in one of our tests. Real carriers in such a crystal may hop as small polarons, which are left out.", "Coordinates of k are in the reciprocal axes of the conventional cell.", "The remaining notes are on the crystal's structure and ground state.", "In our tests on five chlorides and bromides, the gap in r²SCAN with a U was up to 1.5 eV too narrow.", "r²SCAN+U can choose the wrong magnetic order, or give one to a crystal that really has none."], "caution": "Some of these results are doubtful; see the notes after them.", "values": {"electron_mass_mₑ": 10, "electron_masses_by_direction_mₑ": {"in the ab plane": 11, "along c": 9.0}, "electron_density_of_states_mass_mₑ": 11, "effective_density_of_conduction_states_at_300_K_per_cm3": 9.5e+20, "conduction_bottom_at": "zone-boundary point k = (0, 0.5, 1)", "distance_to_the_next_conduction_band_of_its_spin_eV": 0.0, "distance_to_the_conduction_bottom_of_the_other_spin_eV": 0.87, "hole_mass_mₑ": 16, "hole_masses_by_direction_mₑ": {"in the ab plane": 20, "along c": 12}, "hole_density_of_states_mass_mₑ": 15, "effective_density_of_valence_states_at_300_K_per_cm3": 1.4e+21, "valence_top_at": "zone-boundary point k = (0.5, 0, 0.5)", "distance_to_the_next_valence_band_of_its_spin_eV": 0.0, "distance_to_the_valence_top_of_the_other_spin_eV": 2.21}, "structure": {"cell": {"a": 6.592, "c": 18.139}, "sites": [["Li", "3a", 0, 0, 0], ["Li", "3a", 0, 0, 0.4864], ["Sr", "3a", 0, 0, 0.1995], ["V", "3a", 0, 0, 0.6871], ["Cl", "9b", 0.0025, 0.3328, 0.7589], ["Cl", "9b", 0.0173, 0.6211, 0.2673]], "relaxed_in": "r²SCAN+U (U = 1 eV on V)", "starting_structure": "a calculated one from the Alexandria database"}, "ground_state": {"method": "r²SCAN+U", "program": "dft", "energy_above_hull_meV_per_atom": 53, "magnetic_order": "ferromagnetic", "kind_of_order_is_decided_in_this_method": false}, "notes_on_the_results": {"notes": ["The remaining notes are on the crystal's structure and ground state.", "The magnetic order is undecided, since the lowest states are too close to rank with confidence.", "The gap depends on the order: in r²SCAN+U and on the same k-points, another state, with opposed spins and no net moment, has a gap that is 0.09 eV wider."], "on_the_method": {"known_error": "We have no test on magnets or on bands as narrow as its electrons' and holes', whose masses depend strongly on the functional and the U, and whose real carriers often hop as small polarons."}}, "run_times": {"this_property": ["r²SCAN+U single point with band energies, 6 runs (10 atoms, 200 k-points, spin-polarised): from 11 s (bands at 3 k-points) to 56 s (bands at 320 k-points) on 16 vCPUs (Intel Xeon), summing to 2.8 min.", "BoltzTraP2, band interpolation and Boltzmann transport (10 atoms, 5 bands, 302 irreducible k-points): 6 s on 4 vCPUs (AMD EPYC).", "Together these used 45 vCPU-minutes."]}}